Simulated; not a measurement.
{"formula": "Ca3Ag3Au2", "space_group": "P-62m", "property": "Bader charges", "method": {"name": "r²SCAN, with Bader's analysis of the density", "program": "our DFT code", "known_error": "In our tests on over 100 crystals, our DFT code's and VASP's mean charges of an element differed by 0.01 e in the median, and by about 0.3 e at most, in perchlorates, where our DFT code's match a calculation with all the electrons."}, "notes": ["A Bader charge is not an oxidation state: in a salt it's usually smaller, and in an alloy it also counts how the atoms share the space.", "Our own script averages the atoms' charges, and gives any maximum of the density on a bond between two like atoms of a non-metal or metalloid to those atoms.", "Electrons between the atoms, as in an electride, count as an atom's unless the density has a maximum there.", "The values leave out spin–orbit coupling."], "values": {"mean_charges_e": {"Ca": 1.41, "Ag": -0.56, "Au": -1.28}, "mean_basin_volumes_Å3": {"Ca": 14.1, "Ag": 27.7, "Au": 30.8}}, "structure": {"cell": {"a": 7.345, "c": 4.005}, "sites": [["Ca", "3f", 0.3886, 0, 0], ["Ag", "3g", 0.7702, 0, 0.5], ["Au", "2d", "1/3", "2/3", 0.5]], "relaxed_in": "r²SCAN", "starting_structure": "a calculated one from the Alexandria database"}, "ground_state": {"method": "r²SCAN", "program": "our DFT code", "energy_above_hull_meV_per_atom": 20, "magnetic_order": "none"}, "run_times": {"this_property": ["Our DFT code, r²SCAN single point with Bader charges (8 atoms, 588 k-points): 25 s on 4 vCPUs (AMD EPYC)."]}}